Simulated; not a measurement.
{"formula": "PrNi3In6", "space_group": "Pmmn", "property": "electric field gradients and quadrupole couplings", "method": {"name": "r²SCAN", "program": "our DFT code", "known_error": "In our tests on 74 crystals, 83 quadrupole couplings of various elements lay typically 10% from the measured ones, and within 25% four times in five, though small ones can be far off."}, "notes": ["The gradients are for atoms at rest. Vzz is the tensor's principal value of largest size. A coupling is the size of eQVzz/h, for the isotope's tabulated quadrupole moment Q (Stone, IAEA, INDC(NDS)-0833, 2021). A site's number counts its element's sites in the structure's order.", "Spin–orbit coupling is left out, which can move the gradients at and beside In. In our tests it moved some heavy elements' by next to nothing, and Bi's in Bi₂Se₃ by over half.", "In our tests on five metals of lanthanides with 4f in the core, each relaxed in both codes, our DFT code's and VASP's gradients at atoms other than the lanthanide and Pt differed by up to a quarter, and small ones and their asymmetries by more.", "Any hyperfine field from the 4f moments of Pr is left out.", "The remaining notes are on the crystal's structure and ground state.", "Pr is calculated as trivalent, with its 4f electrons held in the core, so their moment and levels are left out. Its PAW file is pslibrary's, regenerated with an added f projector that was set by agreement with VASP."], "caution": "Some of these results are doubtful; see the notes after them.", "values": {"sites": {"Pr": {"Vzz_1e21_V_per_m2": null}, "Ni1": {"Vzz_1e21_V_per_m2": 0.93, "asymmetry": 0.86, "isotope": "61Ni", "quadrupole_coupling_size_MHz": 3.65, "highest_NQR_line_MHz": 2.04}, "Ni2": {"Vzz_1e21_V_per_m2": -2.24, "asymmetry": 0.21, "isotope": "61Ni", "quadrupole_coupling_size_MHz": 8.77, "highest_NQR_line_MHz": 4.42}, "In1": {"Vzz_1e21_V_per_m2": 15.9, "asymmetry": 0.62, "Vzz_axis": "along c", "isotope": "115In", "quadrupole_coupling_size_MHz": 297, "highest_NQR_line_MHz": 47.9}, "In2": {"Vzz_1e21_V_per_m2": -21.9, "asymmetry": 0.77, "Vzz_axis": "along c (towards a neighbouring Ni)", "isotope": "115In", "quadrupole_coupling_size_MHz": 409, "highest_NQR_line_MHz": 64.8}, "In3": {"Vzz_1e21_V_per_m2": 9.75, "asymmetry": 0.41, "Vzz_axis": "at 46° to its shortest bond (to Ni)", "isotope": "115In", "quadrupole_coupling_size_MHz": 182, "highest_NQR_line_MHz": 29.9}, "In4": {"Vzz_1e21_V_per_m2": 15.5, "asymmetry": 0.03, "Vzz_axis": "at 83° to its shortest bond (to Ni)", "isotope": "115In", "quadrupole_coupling_size_MHz": 289, "highest_NQR_line_MHz": 48.2}}}, "structure": {"origin_choice": 2, "cell": {"a": 4.35, "b": 7.569, "c": 12.099}, "sites": [["Pr", "2a", 0.25, 0.25, 0.178], ["Ni", "2b", 0.25, 0.75, 0.0362], ["Ni", "4e", 0.25, 0.5755, 0.4341], ["In", "2a", 0.25, 0.25, 0.4891], ["In", "2b", 0.25, 0.75, 0.2498], ["In", "4e", 0.25, 0.0513, 0.9174], ["In", "4e", 0.25, 0.5449, 0.6603]], "relaxed_in": "r²SCAN", "starting_structure": "a calculated one from the Open Quantum Materials Database"}, "ground_state": {"method": "r²SCAN", "program": "our DFT code", "energy_above_hull_meV_per_atom": 9, "magnetic_order_without_4f_moments": "none"}, "notes_on_the_results": {"notes": ["In 10²¹ V/m², Vzz comes out as +8.91 (asymmetry 0.43) at Pr. That isn't given as a value, since the 4f electrons are frozen as a round shell, which leaves out their own gradient.", "By Löwdin's projections, In1's p orbital along the axis of Vzz holds 0.64 electrons, and the two across it 0.84 each on average; In2's p orbital along the axis of Vzz holds 0.86 electrons, and the two across it 0.59 each on average; In4's p orbital along the axis of Vzz holds 0.59 electrons, and the two across it 0.78 each on average. These counts move charge from anions to cations, so they compare only between sites with like neighbours, and to about 0.03 electron. In our tests such counts followed large changes of a gradient, but not always those of about 10%.", "The gradient at Ni1 and Ni2 is less sure than the known error says. In our repeats of gradients over 0.3 × 10²¹ V/m² that passed our other checks, our DFT code's and VASP's sizes differed by over a quarter at 17 of 48 sites of Ni and 12 of 44 of Ir, against 4% of all others.", "At Ni1 and Ni2, a coarser mesh of k-points may change the gradient by up to a quarter, or by 0.04 × 10²¹ V/m² where it is small.", "Where the asymmetry is near 1, Vzz's sign and axis say little."]}, "run_times": {"this_property": ["Our DFT code, r²SCAN single point with electric field gradients, 2 runs (20 atoms): 30 s (240 k-points) and 51 s (504 k-points) on 16 vCPUs (AMD EPYC).", "Our DFT code, r²SCAN single point (20 atoms, 240 k-points): 39 s on 16 vCPUs (AMD EPYC).", "Together these used 32 vCPU-minutes."]}}